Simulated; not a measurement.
{"formula": "CdSe", "space_group": "P6_3mc", "property": "the elastic constants, and the bulk, shear and Young's moduli", "method": {"name": "small strains, starting from the crystal as relaxed in RPBE", "program": "our DFT code", "run_in": "RPBE", "as_run": ["Our DFT code strained the relaxed crystal, in RPBE."], "in_general": "The cell is strained slightly along each independent direction, its atoms are relaxed, and the elastic constants are read from the stresses, in the ground state's own method and magnetic order. The moduli are Hill's means for a dense polycrystal at 0 K. They say how a perfect crystal gives at first, and nothing of when it yields or breaks. Our DFT code, VASP or ABINIT gives the forces and stresses, and our own scripts fit the constants to them. Outside our DFT code they also relax the atoms, and they correct VASP's stress for its cutoff."}, "notes": ["Our DFT code strained the relaxed crystal, in RPBE."], "structure": {"cell": {"a": 4.445, "c": 7.254}, "sites": [["Cd", "2b", "1/3", "2/3", 0], ["Se", "2b", "1/3", "2/3", 0.3759]], "relaxed_in": "RPBE", "starting_structure": "a measured one from the Crystallography Open Database"}, "values": {"bulk_modulus_in_GPa": 39, "shear_modulus_in_GPa": 14, "Young's_modulus_in_GPa": 38}, "notes_on_the_results": {"notes": ["Elastic constants in GPa (atoms relaxed under strains of about 1%, x along a and y in the plane of a and b): C₁₁ = 59.4, C₁₂ = 31.9, C₁₃ = 25.5, C₃₃ = 66.6, C₄₄ = 12.6.", "A polycrystal, by Hill's mean: bulk modulus 39.0 GPa, shear modulus 14.4 GPa, Young's modulus 38.5 GPa, Poisson's ratio 0.34."]}, "run_times": {"this_calculation": ["Our DFT code, RPBE relaxation in a fixed cell for the elastic constants, 5 runs (4 atoms, 486 k-points): from 13 s (1 step) to 47 s (3 steps) on 4 vCPUs (Intel Xeon), summing to 2.6 min."]}}